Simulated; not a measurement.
{"formula": "Ba2MgMoO6", "space_group": "Fm-3m", "property": "point defect", "of": {"defect": "Mo on Mg's site"}, "method": {"name": "HSE06 supercell at one k-point, with the atoms held where r²SCAN left them after a search in PBEsol, and corrected for its size", "program": "VASP 6.6.1, with our DFT code for the band gap and the permittivities, and pydefect 0.10.1 for the correction"}, "notes": ["Where Mo has a partly filled d or f shell, its levels are less sure, since its structures and spins come from semilocal functionals, and a hybrid too can misplace such a shell.", "Each charge's spin was chosen at a k-point that splits degenerate levels, and in PBEsol unless another came close there, so a higher one may be the true one. Only the nearest neighbours are listed, so longer bonds may be left out.", "In such a compound of Mo, HSE06's gap may be too wide as well as too narrow, and the levels' depths err with it.", "The remaining notes are on the crystal's structure and ground state.", "The gap in r²SCAN is typically 20 to 30% too narrow, by our tests."], "caution": "Some of these results are doubtful; see the notes after them.", "structure": {"cell": {"a": 8.098}, "sites": [["Ba", "8c", 0.25, 0.25, 0.25], ["Mg", "4a", 0, 0, 0], ["Mo", "4b", 0.5, 0.5, 0.5], ["O", "24e", 0.2618, 0, 0]], "relaxed_in": "r²SCAN", "starting_structure": "a calculated one from the Materials Cloud three-dimensional crystals database, as copied in the data set Massive Atomic Diversity"}, "values": {"host_band_gap_eV": 3.46, "stable_charges": [4, 3, 1, 0], "further_charges_may_be_stable": true, "transition_levels": [{"charges": "+4/+3", "above_valence_band_eV": 3.01, "below_conduction_band_eV": 0.44}, {"charges": "+3/+1", "above_valence_band_eV": 3.21, "below_conduction_band_eV": 0.24}, {"charges": "+1/0", "above_valence_band_eV": null, "below_conduction_band_eV": null}]}, "ground_state": {"method": "r²SCAN", "program": "our DFT code", "energy_above_hull_meV_per_atom": 0, "magnetic_order": "none"}, "notes_on_the_results": {"notes": ["Charges from +4 to −2 were calculated, in a supercell of 60 atoms whose images lie 9.9 Å apart. There, at one mean-value k-point, away from Γ, VASP relaxed 25 defect structures with PBEsol, and then, with r²SCAN, the best at each charge that the defect held. A relaxation stops, often at its first step in the second functional, once it is predicted to gain under 4 meV more in the first or 8 meV in the second, and that gain is counted. One that runs out of steps may have up to 50 meV left. The size correction (after Kumagai and Oba) uses a static permittivity of 23.", "VASP then ran HSE06 on six of the defect's structures and on the perfect cell, with the atoms held. Those are the states that were stable in r²SCAN or might become so, with any other spin that lay lowest in PBEsol but that neither of the two could hold, and the hybrid hasn't tested any other charge. The valence-band top is the perfect cell's highest level, moved by r²SCAN's step from its k-point to the true top, and the gap of 3.5 eV is HSE06's by our DFT code.", "As the Fermi level rises through the gap, the defect's charge goes from +4 to +3, then +1, then 0. (+4/+3) lies 3.01 eV above the valence-band top and 0.44 eV below the conduction-band bottom. (+3/+1) lies 3.21 eV above the valence-band top and 0.24 eV below the conduction-band bottom. It takes more than one electron at once, but there the charge +2 lies 0.10 eV higher, so near that a negative U isn't shown. (+1/0) isn't settled: at a charge of 0, a further electron may well be held like the one before it, but this method can't show by how much. It isn't known whether the defect can turn negative.", "Counting from the valence-band top, the study from r²SCAN's energies, in the same gap, has (+4/+3) at 2.92 eV; (+3/+2) not settled; (+2/+1) not settled; (+1/0) not settled. That study's energy at a charge of +3 isn't plain r²SCAN's, whose self-interaction tends to spread a carrier. The trapped electron's energy is taken from its orbital, as calculated in the same structure without that carrier. Not all of that study's levels are settled.", "At a charge of +4, it has 6 O at 1.93 Å, where Mg had 6 O at 2.12 Å. At a charge of +3, with one unpaired electron and 73% of the atoms' spin on one Mo, it has 6 O at 1.89 to 2.02 Å, where Mg had 6 O at 2.12 Å. At a charge of +1, with three unpaired electrons and 68% of the atoms' spin on one Mo, it has 6 O at 2.04 Å, where Mg had 6 O at 2.12 Å.", "At a charge of 0, HSE06 leaves a force of 1.2 eV/Å, net of any in the perfect cell, on an atom of a localised state that misses being stable by 0.05 eV, so that state might gain up to some tenths of an eV by relaxing. With self-interaction taken out, the study in r²SCAN traps an electron 0.53 eV from the conduction-band bottom, at a charge of +3. Methods can differ by half an eV or more on such a carrier, even on one structure.", "These further numbers aren't settled. By HSE06's own states, at +4, +3, +2, +1 and 0, (+1/0) lies 0.02 eV inside the conduction band. The energy of so spread an electron depends on the cell. At its one k-point, the perfect crystal's lowest empty level lies 0.29 eV above the conduction-band bottom, and the electron gains up to 0.16 eV by exchange with itself."], "on_the_method": {"known_error": "This sort of defect wasn't checked systematically, but donors' levels deeper than 0.1 eV were 0.3 eV from measured ones on average, and anion vacancies' 0.5 eV."}}, "run_times": {"this_property": ["Our DFT code, r²SCAN single point (10 atoms, 4×4×4 k-mesh): 5 s on 4 vCPUs (AMD EPYC).", "Our DFT code, HSE06 single point (10 atoms, 4×4×4 k-mesh): 8 s on 16 vCPUs (AMD EPYC).", "Our DFT code, r²SCAN single point with band energies (10 atoms, 5×5×5 k-mesh, bands at 4 k-points): 6 s on 4 vCPUs (Intel Xeon).", "Our DFT code, r²SCAN DFPT Γ-point phonons, permittivity and Born charges with their ground state (10 atoms, 5×5×5 k-mesh, further k-points of its own for the field's response): 22 s on 16 vCPUs (Intel Xeon).", "pydefect, finite-size charge corrections, 38 runs: 1 to 3 s each on 4 vCPUs, summing to 76 s.", "Its runs, timed or not, include those on the perfect crystal, and the semilocal search for the defect's structures."]}}